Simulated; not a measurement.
{"formula": "Ta6MoIr", "space_group": "I4/mmm", "property": "relaxed structure and formation energy", "method": {"name": "r²SCAN", "program": "our DFT code", "known_error": "On alloys and other crystals with few anions or none in our tests, it missed measured formation enthalpies by 0.05 eV per atom and volumes by 1.5% on average. Its competing phases and elements may have used any of our builds. Put on one zero, their energies agreed within 0.13 meV per atom in nine of ten, but about one magnetic run in fifty ended in another state."}, "notes": ["A learned potential took the relaxation's first steps, and DFT finished it. No distortion of lower symmetry was looked for, except any that an order of spins or orbitals brings, so the crystal may be unstable against one.", "The values with spin–orbit coupling rest on a further run, with no atom moved. All the others leave it out. In our tests on six compounds, our DFT code and VASP differed by 0.01 eV per atom on average in the coupling's effect on the formation energy.", "The hull is built from a list of measured and predicted phases of these elements, in the same method. Most of those were relaxed by a learned potential and then loosely by DFT, which in a few left the potential's cell as it was.", "In our tests the cohesive energies of 22 transition metals missed by 0.4 eV per atom on average, and a compound carries its elements' errors in proportion.", "The states at the Fermi level are averaged over about 0.1 eV.", "A label such as Ta1 counts that element's sites, in the structure's order.", "The formation energy is relative to bcc Ta, bcc Mo and fcc Ir.", "Our list of phases has no other structure of this formula, so none was compared."], "structure": {"cell": {"a": 4.549, "c": 13.212}, "sites": [["Ta", "4e", 0, 0, 0.2485], ["Ta", "8g", 0, 0.5, 0.1213], ["Mo", "2a", 0, 0, 0], ["Ir", "2b", 0, 0, 0.5]], "relaxed_in": "r²SCAN", "before_relaxation": {"source": "a calculated one from the Alexandria database", "space_group": "I4/mmm", "cell": {"a": 4.569, "c": 13.279}, "sites": [["Ta", "4e", 0, 0, 0.2484], ["Ta", "8g", 0, 0.5, 0.1215], ["Mo", "2a", 0, 0, 0], ["Ir", "2b", 0, 0, 0.5]]}}, "values": {"formation_energy_eV_per_atom": -0.316, "energy_above_hull_meV_per_atom": 17, "cohesive_energy_eV_per_atom": 7.88, "band_gap_eV": 0.0, "states_at_fermi_level_per_eV_per_atom": 0.48, "unenhanced_sommerfeld_coefficient_mJ_per_K2_per_mol_of_atoms": 1.13, "density_g_per_cm3": 16.69, "volume_Å3_per_atom": 17.09, "magnetic_order": "none", "formation_energy_with_spin_orbit_eV_per_atom": -0.33, "band_gap_with_spin_orbit_eV": 0.0, "states_at_fermi_level_with_spin_orbit_per_eV_per_atom": 0.48, "dimensions_of_bonding": 3, "is_polar": false, "nearest_neighbours_Å": {"Ta–Ir": 2.78, "Ta–Mo": 2.78, "Ta–Ta": 2.83}, "neighbours": {"Ta1": "12 Ta (4 at 2.83, 4 at 2.85 and 4 at 3.22 Å), 1 Mo at 3.28 Å and 1 Ir at 3.32 Å", "Ta2": "2 Mo at 2.78 Å, 2 Ir at 2.78 Å and 10 Ta (4 at 2.83 to 2.85 and 6 at 3.21 to 3.40 Å)", "Mo": "10 Ta (8 at 2.78 and 2 at 3.28 Å) and 4 Ir at 3.22 Å", "Ir": "10 Ta (8 at 2.78 and 2 at 3.32 Å) and 4 Mo at 3.22 Å"}, "lowest_mixture_of_other_formulas": [{"formula": "Ta3Ir", "space_group": "Pm-3n", "share_of_atoms": 0.5, "formation_energy_eV_per_atom": -0.542, "structure_is_by_analogy": true}, {"formula": "Ta5Mo2", "space_group": "C2/m", "share_of_atoms": 0.438, "formation_energy_eV_per_atom": -0.141, "structure_is_from": "Alexandria"}, {"formula": "Ta", "space_group": "P-42_1m", "share_of_atoms": 0.062, "formation_energy_eV_per_atom": -0.01, "lies_below_the_elements_reference": true, "structure_is_from": "the Materials Project"}], "energy_above_that_mixture_meV_per_atom": 17}, "notes_on_the_results": {"notes": ["No lower state came from starting with parallel or opposed spins."]}, "run_times": {"relaxation_and_ground_state": ["The learned potential PET-MAD, first guess at the structure, which DFT may not use (8 atoms): 11 s on 4 vCPUs (AMD EPYC).", "Our DFT code, r²SCAN single point, 11 runs: from 6 s (8 atoms, 243 k-points, light settings) to 30 s (16 atoms, 128 k-points, spin-polarised, light settings) on 4 vCPUs (AMD EPYC), summing to 2.4 min.", "Our DFT code, r²SCAN single point, 2 runs (16 atoms, spin-polarised, light settings): 10 s (128 k-points) and 14 s (144 k-points) on 16 vCPUs (AMD EPYC).", "Our DFT code, r²SCAN relaxation (8 atoms, 256 k-points, 6 steps): 17 s on 4 vCPUs (AMD EPYC).", "Our DFT code, r²SCAN relaxation (8 atoms, 800 k-points, 5 steps): 11 s on 16 vCPUs (AMD EPYC).", "Our DFT code, r²SCAN single point with band energies (8 atoms, 400 k-points, bands at 153 k-points): 19 s on 4 vCPUs (AMD EPYC).", "Our DFT code, r²SCAN single point with density of states (8 atoms, 147 k-points, 1,176-point k-mesh for the density of states): 13 s on 4 vCPUs (AMD EPYC).", "Our DFT code, r²SCAN+SOC single point with density of states (8 atoms, 147 k-points, 1,176-point k-mesh for the density of states): 15 s on 16 vCPUs (AMD EPYC).", "Together these used 27 vCPU-minutes."]}}